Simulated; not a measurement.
{"formula": "Cs2WSe4", "space_group": "Pnma", "property": "electric field gradients and quadrupole couplings", "method": {"name": "r²SCAN+rVV10", "program": "dft", "known_error": "In our tests on 74 crystals, 83 quadrupole couplings of various elements lay typically 10% from the measured ones, and within 25% four times in five, though small ones can be far off."}, "notes": ["The gradients are for atoms at rest. Vzz is the tensor's principal value of largest size. A coupling is the size of eQVzz/h, for the isotope's tabulated quadrupole moment Q (Stone, IAEA, INDC(NDS)-0833, 2021). A site's number counts its element's sites in the structure's order.", "Spin–orbit coupling is left out, which can move the gradients at and beside W. In our tests it moved some heavy elements' by next to nothing, and Bi's in Bi₂Se₃ by over half.", "We haven't compared a gradient at W with measurement, so the known error doesn't cover it.", "The remaining notes are on the crystal's structure and ground state.", "The gap in r²SCAN+rVV10 is typically 20 to 30% too narrow, by our tests."], "caution": "Some of these results are doubtful; see the notes after them.", "values": {"sites": {"Cs1": {"Vzz_1e21_V_per_m2": -3.78, "asymmetry": 0.22, "Vzz_axis": "towards a neighbouring Se", "isotope": "133Cs", "quadrupole_coupling_size_MHz": 0.313, "highest_NQR_line_MHz": 0.067}, "Cs2": {"Vzz_1e21_V_per_m2": 1.37, "asymmetry": 0.92, "Vzz_axis": "at 82° to its shortest bond (to Se)", "isotope": "133Cs", "quadrupole_coupling_size_MHz": 0.114, "highest_NQR_line_MHz": 0.022}, "W": {"Vzz_1e21_V_per_m2": 1.82, "asymmetry": 0.81}, "Se1": {"Vzz_1e21_V_per_m2": 2.59, "asymmetry": 0.52}, "Se2": {"Vzz_1e21_V_per_m2": 2.92, "asymmetry": 0.13}, "Se3": {"Vzz_1e21_V_per_m2": 1.4, "asymmetry": 0.58}}}, "structure": {"cell": {"a": 10.355, "b": 7.457, "c": 13.093}, "sites": [["Cs", "4c", 0.041, 0.25, 0.1624], ["Cs", "4c", 0.3403, 0.25, 0.8954], ["W", "4c", 0.249, 0.25, 0.5789], ["Se", "4c", 0.2087, 0.25, 0.405], ["Se", "4c", 0.4701, 0.25, 0.6114], ["Se", "8d", 0.1555, 0.5014, 0.6509]], "relaxed_in": "r²SCAN+rVV10", "starting_structure": "a calculated one from the Open Quantum Materials Database"}, "ground_state": {"method": "r²SCAN+rVV10", "program": "dft", "energy_above_hull_meV_per_atom": 0, "magnetic_order": "none"}, "notes_on_the_results": {"notes": ["Where the asymmetry is near 1, Vzz's sign and axis say little."]}, "run_times": {"this_property": ["r²SCAN+rVV10 single point with electric field gradients (28 atoms, 54 k-points): 35 s on 16 vCPUs (AMD EPYC)."]}}